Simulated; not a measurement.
{"subject": "4H-SiC with S on 6.25% of the C sites (3.0×10²¹ cm⁻³)", "series": ["Dopants on 6.25% of the C sites of 4H-SiC (3.0×10²¹ cm⁻³)", "S on C in 4H-SiC"], "host": {"name": "4H-SiC", "space_group": "P6_3mc", "conventional_vectors_ang": {"a": [1.539, -2.665, 0.0], "b": [-3.078, 0.0, 0.0], "c": [0.0, 0.0, -10.077]}, "about": "Its lattice was relaxed beforehand in our DFT code, with r²SCAN.", "conduction_edge_at": "M", "valence_edge_at": "Γ"}, "cell": {"about": "One neutral dopant in a periodic cell with the undoped lattice, so the dopants form an ordered array, all of them substitutional, with no pairs, clusters or compensating defects. It doesn't show whether so much can be dissolved, or how much of it would be active in a real sample. In particular, one neutral dopant can't form a negative DX centre by taking another's electron.", "formula": "Si16C15S", "nearest_dopants_apart_ang": 6.2, "vectors_ang": [[6.156, 0.0, 0.0], [-3.078, 5.331, 0.0], [0.0, 0.0, 10.077]]}, "structure": {"method": "r²SCAN in VASP 6.6.1 (our patched build), on a k-mesh of 4×4×4, shifted off Γ, with our own optimiser. PBEsol first relaxed 12 starts with no symmetry in a cell of 72 atoms: the dopant on each of the 2 distinct sites, and on the best one or two, with its neighbours moved out or in, with a bond broken in either of two ways, and shaken. r²SCAN then relaxed the lowest few there, each with the symmetry that it nearly had, and the best once more with no symmetry and a bond stretched. The lowest, and up to three others that might be lower at this concentration, were then relaxed in this cell. A form with less symmetry is taken only if it's lower by about 0.03 eV. In r²SCAN, a dopant whose valence differs from the replaced atom's began with a moment, and unless one is given lost it, or was lower without it. A hybrid's own relaxation, which wasn't run, might trap a carrier that this leaves free.", "known_error": "The search can miss a lower form for a dopant with two or more spare electrons. ", "site": "C 2b, beside 4 Si (hexagonal)", "point_group": "3m", "keeps_the_site's_symmetry": true, "dopant's_move_ang": 0.07, "bonds_ang": ["Si 2.143", "Si 2.280", "Si 2.280", "Si 2.280"], "the_replaced_atom's_bonds_ang": ["Si 1.883", "Si 1.883", "Si 1.883", "Si 1.895"], "atoms_near_the_dopant_ang": ["S 0.000 0.000 0.000", "Si 0.000 0.000 -2.143", "Si 1.875 1.083 0.714", "Si -1.875 1.083 0.714", "Si 0.000 -2.166 0.714", "C 1.528 0.882 2.522", "C -1.528 0.882 2.522", "C 0.000 -1.764 2.522"], "other_forms": [{"energy_over_it_eV": 0.18, "site": "C 2a, beside 4 Si (quasi-cubic)", "point_group": "3m", "keeps_the_site's_symmetry": true, "dopant's_move_ang": 0.06, "bonds_ang": ["Si 2.138", "Si 2.291", "Si 2.291", "Si 2.291"]}], "notes": ["The dopant's neighbours lie only 2.40 Å from the next dopant's, so this structure and its levels may be peculiar to this array.", "Another site or form lies close, and the other methods might prefer it."]}, "lattice_strain": {"method": "r²SCAN in VASP 6.6.1 (our patched build): the doped cell's stress, less the undoped cell's and corrected for the plane waves' cutoff and the forces left on its atoms, over the host's stiffness. This is the strain that would free the cell, to first order, averaged over the dopant's orientations. It includes the free carriers' own effect. The bands below are at the undoped lattice, and the gap's further change is the undoped host's under this strain, in r²SCAN.", "known_error": "Against measured lattices, for 17 dopants in Si, Ge, diamond, GaAs, GaSb and two oxides, the median error in the strain over the dopants' density was 0.25 Å³, or 9%, with every sign right, which passed our check. In those oxides, Nb's in SrTiO₃ was 1% too large, and Sn's in In₂O₃ 37% too small. It has no layered host.", "mean_linear_strain_percent": 1.113, "by_axis_percent": {"across c": 1.051, "along c": 1.235}, "linear_strain_over_the_dopants'_density_ang3": 3.68, "gap's_further_change_eV": -0.027}, "bands": {"method": "Each method is a self-consistent run in VASP 6.6.1 (our patched build) on the structure above, with a Gaussian smearing of 0.08 eV and no spin–orbit coupling. Our own script unfolds its orbitals by projecting them on the host's Bloch states. A doped cell's band edge is where most of the weight of the host's edge state has gone, so the dopant's own states may lie in the gap beyond it. Where the dopant splits degenerate states, an edge or valley is the mean of those that fold onto one k-point of the cell. Changes are from the same cell with no dopant, and an edge's own shift is against the mean potential at the cores of the host's atoms beyond the dopant's neighbours. A share on an atom is that of the weight within all the atoms' spheres. Carriers count as free where over half of their orbital (or 35%, if that gives a whole number of them) lies on the host's few states nearest the edge, or nearly all on its nearest dozen, and the edge itself holds some. Two filled orbitals that share one such state evenly count as one. The plane waves reach 430 eV, with the PAW files C_GW, S_GW and Si_GW. Levels are from the doped cell's valence edge, and their ranges are over the k-points that were run. The dopant's own are the states with over a quarter of their weight on it, within the energies that were looked at. For these levels, an edge that isn't well defined is taken as the undoped cell's, aligned by the potential at the cores, or, in a cell with no free carriers or partly filled band, as its lowest empty level, if that is higher.", "known_error": "Which of a dopant's carriers are bound, and its own levels, weren't checked against measurements, and one dopant in a cell can't be a mixture of charge states. Mo on 6.25% of In₂O₃'s In sites has no free electrons here in HSE06, though measured Mo-doped films have 2 to 5×10²⁰ cm⁻³. In our tests on F in ZnO and Al in Si, a cutoff of 620 eV with finer grids moved the meta-GGAs' change of gap, Fermi level and mass by at most 1%. For Al in 54 atoms of Si, a finer k-mesh moved HSE06's by 3%, 1% and under 1%. The array's shape matters. For 147 dopants in two shapes of cell, scaled to one concentration, r²SCAN's change of gap differed by a median of 0.012 eV (28% of it), and for one in ten by over 0.04 eV, or more than its own size.", "HSE06, a screened hybrid": {"k_mesh": "3×3×3, through Γ", "spin": "It was run without spin.", "outcome": "It gives no free carriers.", "undoped_gap_eV": 3.137, "conduction_edge": {"note": "It isn't well defined, since the dopant spreads its weight over levels that lie well apart.", "split_between": [{"shift_eV": -2.944, "weight_percent": 12}, {"shift_eV": -0.289, "weight_percent": 16}, {"shift_eV": -0.134, "weight_percent": 40}, {"shift_eV": 0.316, "weight_percent": 25}]}, "valence_edge": {"shift_eV": -0.09, "weight_kept_percent": 95, "on_the_dopant_percent": 14.0}, "gap_between_the_cell's_filled_and_empty_bands_at_the_k_points_run_eV": 0.897, "impurity_bands_in_the_gap": [{"range_at_its_few_k_points_eV": [0.28, 2.04], "on_the_dopant_percent": 8, "on_its_neighbours_percent": 39, "can_hold_electrons": 2}], "energies_looked_at_eV": [-1.0, 6.7], "notes": ["Its k-mesh is too coarse to give a wide band's mean level or filling, and may part one such band into several entries."]}, "r²SCAN, a meta-GGA": {"k_mesh": "6×6×6, shifted off Γ", "spin": "It was run without spin.", "outcome": "It gives no free carriers.", "undoped_gap_eV": 2.605, "conduction_edge": {"note": "It isn't well defined, since the dopant spreads its weight over levels that lie well apart.", "split_between": [{"shift_eV": -2.473, "weight_percent": 13}, {"shift_eV": -0.271, "weight_percent": 16}, {"shift_eV": -0.131, "weight_percent": 41}, {"shift_eV": 0.32, "weight_percent": 24}]}, "valence_edge": {"shift_eV": -0.089, "weight_kept_percent": 95, "on_the_dopant_percent": 13.0}, "gap_between_the_cell's_filled_and_empty_bands_at_the_k_points_run_eV": 0.532, "impurity_bands_in_the_gap": [{"mean_eV": 1.33, "range_eV": [0.22, 1.89], "filled_percent": 100, "on_the_dopant_percent": 8, "on_its_neighbours_percent": 38, "can_hold_electrons": 2}], "energies_looked_at_eV": [-1.2, 6.1]}, "TASK, a meta-GGA made for band gaps": {"k_mesh": "6×6×6, shifted off Γ", "spin": "It was run without spin.", "outcome": "It gives no free carriers.", "undoped_gap_eV": 2.955, "conduction_edge": {"note": "It isn't well defined, since the dopant spreads its weight over levels that lie well apart.", "split_between": [{"shift_eV": -2.783, "weight_percent": 13}, {"shift_eV": -0.243, "weight_percent": 16}, {"shift_eV": -0.105, "weight_percent": 44}, {"shift_eV": 0.399, "weight_percent": 21}]}, "valence_edge": {"shift_eV": -0.104, "weight_kept_percent": 97, "on_the_dopant_percent": 12.0}, "gap_between_the_cell's_filled_and_empty_bands_at_the_k_points_run_eV": 0.811, "impurity_bands_in_the_gap": [{"mean_eV": 1.43, "range_eV": [0.28, 2.0], "filled_percent": 100, "on_the_dopant_percent": 8, "on_its_neighbours_percent": 38, "can_hold_electrons": 2}], "energies_looked_at_eV": [-1.0, 6.6]}, "LAK, a meta-GGA made for gaps and bonding": {"k_mesh": "6×6×6, shifted off Γ", "spin": "It was run without spin.", "outcome": "It gives no free carriers.", "undoped_gap_eV": 3.008, "conduction_edge": {"note": "It isn't well defined, since the dopant spreads its weight over levels that lie well apart.", "split_between": [{"shift_eV": -2.795, "weight_percent": 12}, {"shift_eV": -0.299, "weight_percent": 16}, {"shift_eV": -0.151, "weight_percent": 40}, {"shift_eV": 0.345, "weight_percent": 25}]}, "valence_edge": {"shift_eV": -0.094, "weight_kept_percent": 96, "on_the_dopant_percent": 13.0}, "gap_between_the_cell's_filled_and_empty_bands_at_the_k_points_run_eV": 0.847, "impurity_bands_in_the_gap": [{"mean_eV": 1.4, "range_eV": [0.31, 1.96], "filled_percent": 100, "on_the_dopant_percent": 8, "on_its_neighbours_percent": 38, "can_hold_electrons": 2}], "energies_looked_at_eV": [-0.9, 6.4]}, "agreement": "The methods agree on the number of free carriers."}, "run_times": ["PBEsol relaxation of a doped cell in VASP, 12 runs (72 atoms): 151 to 533 s each on 8 vCPUs (AMD EPYC, Intel Xeon).", "r²SCAN relaxation of a doped cell in VASP, 5 runs (72 atoms): 659 to 1,255 s each on 32 vCPUs (AMD EPYC, Intel Xeon).", "r²SCAN relaxation of a doped cell in VASP (32 atoms): 389 s on 16 vCPUs (Intel Xeon).", "r²SCAN relaxation of a doped cell in VASP, 2 runs (32 atoms): 445 to 503 s each on 8 vCPUs (AMD EPYC, Intel Xeon).", "r²SCAN bands of the doped cell in VASP (32 atoms): 323 s on 16 vCPUs (AMD EPYC).", "r²SCAN stress of the doped cell in VASP (32 atoms): 665 s on 8 vCPUs (AMD EPYC).", "r²SCAN stress of the undoped cell in VASP (32 atoms): 356 s on 8 vCPUs (AMD EPYC).", "r²SCAN bands of the undoped cell in VASP (32 atoms): 197 s on 16 vCPUs (AMD EPYC).", "r²SCAN bands of the undoped cell with carriers in a uniform background in VASP (32 atoms): 223 s on 16 vCPUs (Intel Xeon).", "TASK bands of the doped cell in VASP (32 atoms): 208 s on 16 vCPUs (AMD EPYC).", "TASK bands of the undoped cell in VASP (32 atoms): 255 s on 16 vCPUs (AMD EPYC).", "TASK bands of the undoped cell with carriers in a uniform background in VASP (32 atoms): 181 s on 16 vCPUs (AMD EPYC).", "LAK bands of the doped cell in VASP (32 atoms): 289 s on 16 vCPUs (AMD EPYC).", "LAK bands of the undoped cell in VASP (32 atoms): 255 s on 16 vCPUs (AMD EPYC).", "LAK bands of the undoped cell with carriers in a uniform background in VASP (32 atoms): 226 s on 16 vCPUs (AMD EPYC).", "HSE06 bands of the doped cell in VASP (32 atoms): 864 s on 32 vCPUs (AMD EPYC).", "HSE06 bands of the undoped cell in VASP (32 atoms): 887 s on 32 vCPUs (AMD EPYC)."]}